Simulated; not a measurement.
{"formula": "YCrS3", "space_group": "Pnma", "property": "surface energy and band edges", "of": {"face": "(1 0 0)", "termination": "2 S, with Y at 0.58 Å beneath it as cut"}, "method": {"name": "r²SCAN on a slab, with HSE06 for the band edges that are marked so", "program": "dft", "known_error": "Magnets with a gap are untested, and on ten faces of other crystals ionisation energies were on average 0.8 eV too low in r²SCAN and 0.4 eV off in HSE06, and up to 1.7 and 1.1 too low."}, "notes": ["The slab was started in the crystal's magnetic order, and no other was tried at the face.", "The band edges are the crystal's own, and leave out the face's states in the gap.", "The moments are sizes, for each element's outermost atoms, however deep those lie. Each is within a sphere whose radius is about 0.4 of its atom's shortest bond, so a change in that bond at the face changes the value by that alone.", "The cut breaks 10.7 Y–S (2.69 to 2.85 Å) and 7.1 Cr–S (2.45 Å) bonds per nm², for the two new faces together.", "The slab's atoms weren't shaken in DFT, so any distortion that orders the orbitals at the face may have been missed. In our tests with a U on six faces whose ions have a choice of orbitals, shaking lowered two surface energies, by 12 and 23%.", "The slab is bare and stoichiometric. A learned potential (PET-OMat) chose its cut and starting positions, from which r²SCAN relaxed it, with its middle held. A reconstruction may have been missed.", "The remaining notes are on the crystal's structure and ground state.", "r²SCAN can choose the wrong magnetic order, or give one to a crystal that really has none."], "caution": "The crystal's structure or ground state is in some doubt; see the notes after the results.", "values": {"surface_energy_J_per_m2": 0.89, "ionisation_energy_eV": 6.1, "electron_affinity_eV": 5.23, "ionisation_energy_hse06_eV": 6.39, "electron_affinity_hse06_eV": 5.04, "gap_at_face_eV": 0.37, "filled_surface_states_above_valence_top_eV": 0.51, "tensile_surface_stress_averaged_over_directions_N_per_m": 0.5, "outer_atoms_move_out_from_slab_middle_A": {"S": -0.13}, "moment_within_spheres_of_topmost_atoms_μB": {"Cr": 2.67}, "their_moment_within_spheres_in_the_crystal_μB": {"Cr": 2.73}}, "structure": {"cell": {"a": 6.785, "b": 9.063, "c": 6.201}, "sites": [["Y", "4c", 0.1023, 0.25, 0.4594], ["Cr", "4a", 0, 0, 0], ["S", "4c", 0.4679, 0.25, 0.6268], ["S", "8d", 0.1876, 0.5582, 0.6778]], "relaxed_in": "r²SCAN", "starting_structure": "a calculated one from the Alexandria database", "slab": {"atoms": 60, "thickness_A": 20.4, "surface_cell": {"a": 6.2, "b": 9.06, "gamma": 90.0}}}, "ground_state": {"method": "r²SCAN", "program": "dft", "energy_above_hull_meV_per_atom": 19, "magnetic_order": "ferromagnetic", "kind_of_order_is_decided_in_this_method": false}, "notes_on_the_results": {"notes": ["The remaining notes are on the crystal's structure and ground state.", "The magnetic order is undecided, since the lowest states are too close to rank with confidence.", "The gap depends on the order: in r²SCAN and on the same k-points, another state, with opposed spins and no net moment, has a gap that is 0.23 eV wider.", "Without a U, the gap in r²SCAN of a compound with moments on an open d shell can be several times too narrow."]}, "run_times": {"this_property": ["The learned potential PET-OMat, first guess at the structure, which DFT may not use (20 atoms): 11 s on 4 vCPUs (AMD EPYC).", "The learned potential PET-OMat, screening and relaxations of candidate slabs, 4 runs: from 94 s (at most 96 atoms, 1 face) to 5.0 min (at most 96 atoms, 13 faces) on 16 vCPUs, summing to 11 min.", "r²SCAN relaxation in a fixed cell, 8 runs (spin-polarised, cell with vacuum): from 47 s (40 atoms, 12 k-points, 5 steps) to 4.2 min (120 atoms, 6 k-points, 5 steps) on 16 vCPUs (AMD EPYC), summing to 18 min.", "r²SCAN single point, 18 runs (spin-polarised): from 7 s (20 atoms, 100 k-points) to 7.0 min (60 atoms, 72 k-points, cell with vacuum) on 16 vCPUs (AMD EPYC), summing to 30 min.", "r²SCAN single point with band energies, 5 runs (spin-polarised): from 14 s (20 atoms, 64 k-points, bands at 1 k-point) to 7.1 min (120 atoms, 12 k-points, bands at 14 k-points, cell with vacuum) on 16 vCPUs (AMD EPYC), summing to 18 min.", "r²SCAN single point with band energies (20 atoms, 24 k-points, bands at 1 k-point, spin-polarised): 19 s on 4 vCPUs (AMD EPYC).", "HSE06 single point with band energies, 2 runs (20 atoms, 24 k-points, bands at 4 k-points, spin-polarised): 34 to 39 s each on 16 vCPUs (AMD EPYC).", "PBEsol+U single point, 6 runs (20 atoms, 8 k-points, spin-polarised): 11 to 12 s each on 4 vCPUs (AMD EPYC), summing to 69 s.", "PBEsol+U search for the lowest filling of the orbitals (20 atoms, 8 k-points, spin-polarised, light settings): 9 s on 4 vCPUs (AMD EPYC).", "HSE06 single point, 4 runs (spin-polarised, cell with vacuum): from 2.6 min (40 atoms, 6 k-points) to 15 min (80 atoms, 4 k-points) on 16 vCPUs (AMD EPYC), summing to 31 min.", "Together these used 29 vCPU-hours.", "These runs were for 5 cuts of its faces together."]}}